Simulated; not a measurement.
{"formula": "C13H12N4O3S", "space_group": "P2_1/m", "property": "spin–orbit splittings at the band edges", "method": {"name": "r²SCAN with spin–orbit coupling", "program": "dft", "known_error": "In our tests on 11 semiconductors with no atom heavier than tellurium, r²SCAN's split-off energies were typically 5% under the measured ones (in Carrier and Wei, arXiv:cond-mat/0403409), while its gaps are usually too narrow, and its spin splittings have had only one test against measurement (Sakano et al., arXiv:1205.3005)."}, "notes": ["The bands, and so the gap, were made self-consistent with spin–orbit coupling, with no atom moved.", "The crystal has an inversion, which with time reversal keeps every level twofold, so no band's spins are split.", "Coordinates of k are in the reciprocal axes of the conventional cell."], "caution": "The crystal's structure or ground state is in some doubt; see the notes after the results.", "values": {"r²SCAN_gap_without_the_coupling_eV": 1.86, "r²SCAN_gap_with_the_coupling_eV": 1.86, "valence_top_at": "zone-boundary point k = (0.5, 0, 0)", "conduction_bottom_at": "near k = (0.5, 0.25, −0.5)", "valence_spin_splitting_meV": 0, "valence_spin_splitting_coefficient_α_eV_Å": 0, "conduction_spin_splitting_meV": 0, "conduction_spin_splitting_coefficient_α_eV_Å": 0}, "structure": {"cell": {"a": 8.134, "b": 6.435, "c": 12.414, "beta": 98.02}, "sites": [["C", "2e", 0.0187, 0.25, 0.0122], ["C", "2e", 0.0243, 0.25, 0.3714], ["C", "2e", 0.0566, 0.25, 0.1849], ["C", "2e", 0.0604, 0.25, 0.9037], ["C", "2e", 0.0607, 0.25, 0.7171], ["C", "2e", 0.2298, 0.25, 0.7536], ["C", "2e", 0.3044, 0.25, 0.3233], ["C", "2e", 0.3635, 0.25, 0.6878], ["C", "2e", 0.7042, 0.25, 0.9721], ["C", "2e", 0.7537, 0.25, 0.4277], ["C", "2e", 0.7714, 0.25, 0.2306], ["C", "2e", 0.8864, 0.25, 0.1542], ["C", "2e", 0.9638, 0.25, 0.8021], ["H", "2e", 0.0128, 0.25, 0.6311], ["H", "2e", 0.3205, 0.25, 0.5992], ["H", "2e", 0.3635, 0.25, 0.2502], ["H", "2e", 0.6083, 0.25, 0.0248], ["H", "2e", 0.6245, 0.25, 0.3912], ["H", "2e", 0.8294, 0.25, 0.7893], ["H", "4f", 0.2181, 0.6117, 0.5222], ["H", "4f", 0.3072, 0.6112, 0.0789], ["H", "4f", 0.3416, 0.1114, 0.3712], ["O", "2e", 0.0832, 0.25, 0.468], ["O", "2e", 0.5112, 0.25, 0.7242], ["O", "2e", 0.6196, 0.25, 0.2109], ["N", "2e", 0.1253, 0.25, 0.2915], ["N", "2e", 0.1389, 0.25, 0.0987], ["N", "2e", 0.854, 0.25, 0.339], ["N", "2e", 0.8638, 0.25, 0.042], ["S", "2e", 0.2701, 0.25, 0.8933]], "relaxed_in": "r²SCAN+rVV10", "starting_structure": "a measured one from the Crystallography Open Database"}, "ground_state": {"method": "r²SCAN+rVV10", "program": "dft", "energy_above_hull_meV_per_atom": 214, "magnetic_order": "none"}, "notes_on_the_results": {"notes": ["Without the coupling, neither edge is a threefold level that lies clear of the other bands, so no split-off energy is given.", "The remaining notes are on the crystal's structure and ground state.", "Its volume ends 6% smaller than in the measured structure from which it began. The calculation leaves out thermal and zero-point expansion.", "In our tests on crystals of molecules, so narrow a gap in r²SCAN+rVV10 was typically 25 to 40% narrower than HSE06's, which may itself be too narrow."]}, "run_times": {"this_property": ["r²SCAN single point, 2 runs (66 atoms): 16 s (18 k-points) and 32 s (60 k-points) on 16 vCPUs (Intel Xeon).", "r²SCAN single point with band energies, 2 runs (66 atoms, 18 k-points): 12 s (bands at 37 k-points) and 22 s (bands at 45 k-points) on 16 vCPUs.", "r²SCAN+SOC single point with band energies (66 atoms, 18 k-points, with a search for the band edges over many further k-points): 38 s on 16 vCPUs (Intel Xeon).", "Together these used 32 vCPU-minutes."]}}